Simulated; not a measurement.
{"step": "Al(CH3CH(CH2)CH3)2(EtCp)* → Al(CH3CH(CH2)CH3)(EtCp)* + CH3CH(CH2)CH3*", "abbreviations": {"CH3CH(CH2)CH3": "isobutyl, C4H9", "EtCp": "ethylcyclopentadienyl, C7H9"}, "face": "NiAl(110)", "about": "Part of a network of reactions for the thermal atomic layer deposition of NiAl on itself. The slab was cut from the crystal at rev-vdW-DF2's lattice (a = 2.881 Å), and is 6.2 Å thick, with its lowest 50% of atoms held and Al and Ni outermost. In rev-vdW-DF2 it had the lowest surface energy of 8 endings of 5 low-index faces that aren't polar, each in its smallest cell, at chemical potentials midway between those of the film's equilibria with its two neighbouring solids. In rev-vdW-DF2's tests of this slab with Cl, CO and an adatom, a finer k-mesh than the energies' moved an energy of adsorption by up to 0.02 eV (1.2%), a wider cell (where the site was the same) by 0.01 eV (1.1%), and more held layers by 0.04 eV (2.9%), where the percentages are of those energies' mean size.", "method": "Plane-wave PAW DFT in our DFT code. rev-vdW-DF2 made the structures and vibrations, from starts that learned potentials proposed, and r²SCAN+rVV10, optB88-vdW and RPBE are single points on those structures. optB88-vdW is close kin to rev-vdW-DF2, so their agreement shows little, and RPBE has no dispersion, so it binds large fragments too weakly. A star marks what is adsorbed. Each fragment is alone in its cell on a clean face, where a film that grows is crowded and rough. Energies are electronic, with no zero-point energy unless they say so. The slab is Al56Ni56, with its lowest 56 atoms held, in a cell of 1.64 nm² by 27.5 Å, with a dipole correction. Its k-mesh is 2×2 shifted for structures and 3×3 for energies, which are extrapolated from a Gaussian smearing of 0.2 eV. Each energy had a search for lower electronic states. rev-vdW-DF2's also tested for a magnet, and the other methods have spin only where it found one. Wavenumbers are with the slab held still, so by the reduced mass the stretch of a bond to one of its atoms is too low, by up to about half where that atom is much the lighter. Reactants and products are each at their lowest found, and apart, from runs that aren't among those timed here. Free molecules and solids were relaxed in rev-vdW-DF2 too, in cells and meshes of their own, and each method has one cutoff for them and the slab. Atoms count as bonded within 1.22 times the sum of their covalent radii plus 0.1 Å, and hollows of different stacking aren't told apart.", "search": "The learned potential PET-MAD began 18 scans and 40 guesses with the bonds half made, and refined the lowest, which it also tried at 24 other places. Another learned potential climbed from 32 copies of the lowest tops. A second search began from a low pose of Al(CH3CH(CH2)CH3)2(EtCp)* that DFT had relaxed. DFT tried 6 of the lowest paths, and a lower one may exist. Moves between sites and conformers are taken to be faster than the step. One calculator jumped between all these structures, which is the likely cause of any warning on its trajectory's energy.", "known_errors": ["Against 15 barriers of small molecules on Ru, Rh, Ir and NiAl, derived from measurements (three are those of functionals that match molecular beams, one of them RPBE), the mean absolute error was 0.41 eV (46% of the mean size) in rev-vdW-DF2, 0.50 (55%) in r²SCAN+rVV10, 0.35 (39%) in optB88-vdW and 0.16 (18%) in RPBE. On average rev-vdW-DF2 put the 7 from the gas 0.56 eV (77%) too low, the 5 splittings on the surface 0.29 eV (31%) too low and the 3 recombinations 0.28 eV (22%) too high. In rev-vdW-DF2, 29 differences between them of over 0.2 eV (0.87 on average) were 58% off, and 86% had the right sign. So rev-vdW-DF2 missed our pass mark (0.2 eV and 25%, with differences under 50% off and 85% right in sign). RPBE met it. Trends between faces are barely tested. No measured case had a halogen, a precursor or a large ligand, or was on Mo or a silicide.", "In all 26 whole reactions that were checked against tabulated enthalpies (of metal halides, carbonyls and RuO₄), all four methods put the way from the gaseous precursor to the film too far uphill, by a mean 1.6 to 1.9 eV a molecule (47% to 57% of the mean size). Their spread doesn't show this error, and how it's shared among the steps is unknown.", "A random 162 steps were searched again on PET-MAD alone, about three times as hard and from another seed. In rev-vdW-DF2 its top was over 0.1 eV lower (about 14% of a typical barrier) in 24, and that much higher in 11. Only 10 of the lower ones were converged saddles that lead to the products, and those were at most 0.5 eV lower.", "As a test of the program alone, VASP made r²SCAN+rVV10 single points on the same structures for 1099 steps of smaller fragments without spin. Its barriers differed from our DFT code's by a mean 0.004 eV (0.6% of their mean size), and by at most 0.03."], "outcome": "The top is a saddle that was converged on DFT's forces, with a negative curvature along its mode. DFT relaxations from its two sides gave the structures before and after it. Those could stop at 0.05 eV/Å, so either may be a shelf and no true minimum.", "top_above_the_reactants_eV": {"rev-vdW-DF2": 0.16, "r²SCAN+rVV10": 0.11, "optB88-vdW": 0.19, "RPBE": 0.24, "range": "0.13 eV, 74% of their mean size (0.08 eV without RPBE)"}, "top_above_the_free_molecule_eV": {"rev-vdW-DF2": -1.07, "r²SCAN+rVV10": -1.18, "optB88-vdW": -1.21, "RPBE": 1.12, "range": "2.33 eV, 203% of their mean size (0.14 eV without RPBE)", "signs": "differ, but only by RPBE's"}, "reaction_energy_eV": {"rev-vdW-DF2": -0.31, "r²SCAN+rVV10": -0.43, "optB88-vdW": -0.2, "RPBE": -0.38, "range": "0.23 eV, 70% of their mean size (0.23 eV without RPBE)", "signs": "agree"}, "rates": {"about": "By transition-state theory, at kT/h over the highest in free energy of the top and the two sides, with no tunnelling, diffusion or count of equivalent paths. Where two fragments meet, a constant is per site, and is to be multiplied by both coverages. The adsorbate's atoms vibrate harmonically on a rigid slab, with imaginary modes and those under 50 cm⁻¹ raised to that, which understates the entropy of what is loosely bound.", "°C": [200, 300, 400], "forward": {"rev-vdW-DF2_zero_point_change_to_the_top_eV": -0.01, "rev-vdW-DF2_prefactor_over_the_top_at_300_°C_per_s": "2.8e+12", "log10_rate_constant_per_s": {"rev-vdW-DF2": [10.7, 11.1, 11.3], "r²SCAN+rVV10": [11.3, 11.5, 11.6], "optB88-vdW": [10.5, 10.8, 11.1], "RPBE": [9.9, 10.3, 10.7], "range": [1.4, 1.2, 0.9], "range_without_RPBE": [0.8, 0.7, 0.5]}}, "backward": {"rev-vdW-DF2_zero_point_change_to_the_top_eV": 0.01, "rev-vdW-DF2_prefactor_over_the_top_at_300_°C_per_s": "7.7e+11", "log10_rate_constant_per_s": {"rev-vdW-DF2": [6.8, 7.7, 8.3], "r²SCAN+rVV10": [6.0, 7.0, 7.7], "optB88-vdW": [7.7, 8.4, 8.9], "RPBE": [5.1, 6.3, 7.1], "range": [2.6, 2.1, 1.8], "range_without_RPBE": [1.7, 1.4, 1.2]}}, "from_the_gas": {"about": "Of an ideal gas that is trapped at every collision, and then either leaves or takes this step, on 15 sites a nm².", "collisions_per_site_and_s_at_10_Pa": [5300.0, 4800.0, 4400.0], "log10_chance_per_collision": {"rev-vdW-DF2": [0.0, 0.0, 0.0], "r²SCAN+rVV10": [0.0, 0.0, 0.0], "optB88-vdW": [0.0, 0.0, 0.0], "RPBE": [-18.7, -16.6, -15.1], "range": [18.7, 16.6, 15.1], "range_without_RPBE": [0.0, 0.0, 0.0]}}}, "in_rev-vdW-DF2": {"apart": {"Al(CH3CH(CH2)CH3)2(EtCp)*": "Al to 1 Al and 1 Ni; C to 1 Al", "Al(CH3CH(CH2)CH3)(EtCp)*": "Al to 2 Al and 2 Ni; C to 1 Al", "CH3CH(CH2)CH3*": "C to 1 Al and 1 Ni"}, "along_the_path": {"before": {"eV_against_the_top_on_the_structures_mesh": -0.09, "parting_Al1–C2_Å": 2.32, "bonded": "Al to 2 Al and 2 Ni; C to 1 Al"}, "top": {"eV_against_the_top_on_the_structures_mesh": 0.0, "parting_Al1–C2_Å": 3.12, "bonded": "Al to 2 Al and 2 Ni; C to 1 Al"}, "after": {"eV_against_the_top_on_the_structures_mesh": -0.05, "parting_Al1–C2_Å": 3.45, "bonded": "Al to 2 Al and 2 Ni; C to 1 Al and 1 Ni"}}, "at_the_top": {"bonds_to_the_slab_Å": {"Al1–Ni(s)": [2.44, 2.79], "Al1–Al(s)": [2.85, 2.98], "C2–Al(s)": [2.08]}, "own_bonds_Å": {"C2–C5": 1.54, "C5–C7": 1.52, "C5–C11": 1.53, "Al1–C15": 2.02, "C15–C18": 1.54, "C18–C20": 1.53, "C18–C24": 1.53, "C28–C32": 1.52, "C32–C35": 1.49, "C35–C36": 1.39, "Al1–C38": 2.1, "C36–C38": 1.47, "C38–C40": 1.44, "C35–C42": 1.44, "C40–C42": 1.39}, "bader_charge_e": -0.34, "bader_charges_e": {"Al1": 1.75, "C2": -0.63, "C5": 0.07, "C7": 0.02, "C11": 0.02, "C15": -0.65, "C18": 0.08, "C20": 0.02, "C24": 0.03, "C28": 0.02, "C32": 0.04, "C35": -0.02, "C36": -0.15, "C38": -0.49, "C40": -0.05, "C42": -0.17}, "work_function_eV": {"clean": 4.87, "with_it": 4.37}, "d_band_centre_of_the_bonded_atoms_when_clean_eV": -1.54, "largest_move_of_a_slab_atom_Å": 0.21, "wavenumbers_cm-1": "41i 35 39 52 56 64 72 76 80 91 99 101 105 118 129 136 156 178 201 224 234 237 244 250 279 285 289 334 341 357 381 391 411 419 505 541 572 588 606 620 631 704 722 743 791 802 813 825 859 889 896 903 921 927 936 942 981 983 990 1003 1027 1043 1046 1053 1055 1061 1138 1142 1144 1155 1165 1178 1187 1213 1238 1273 1276 1286 1296 1312 1330 1341 1346 1350 1356 1360 1364 1367 1374 1393 1404 1419 1430 1432 1438 1439 1445 1445 1449 1450 1454 1510 2709 2730 2801 2855 2898 2899 2912 2916 2919 2923 2925 2926 2929 2974 2983 2986 2987 2990 2994 2998 2999 3001 3003 3031 3089 3126 3131", "structure_Å": "Al1 0.00 0.00 2.04; C2 -1.74 2.59 2.10; H3 -2.85 2.61 1.95; H4 -1.63 1.75 2.82; C5 -1.32 3.90 2.77; H6 -1.26 4.69 1.98; C7 0.05 3.83 3.43; H8 0.38 4.82 3.77; H9 0.04 3.16 4.30; H10 0.81 3.45 2.72; C11 -2.39 4.37 3.77; H12 -2.55 3.60 4.55; H13 -3.36 4.54 3.27; H14 -2.10 5.30 4.27; C15 -1.39 -0.90 3.18; H16 -2.39 -0.65 2.78; H17 -1.25 -1.96 2.87; C18 -1.43 -0.84 4.72; H19 -0.41 -0.99 5.12; C20 -1.95 0.50 5.24; H21 -1.29 1.34 4.95; H22 -2.95 0.72 4.83; H23 -2.01 0.50 6.34; C24 -2.31 -1.98 5.26; H25 -3.34 -1.88 4.89; H26 -1.93 -2.96 4.94; H27 -2.34 -1.97 6.36; C28 3.29 -3.53 3.68; H29 2.90 -3.43 4.71; H30 2.44 -3.74 3.01; H31 3.95 -4.41 3.66; C32 4.04 -2.28 3.24; H33 4.46 -2.45 2.22; H34 4.92 -2.11 3.88; C35 3.22 -1.03 3.20; C36 1.89 -0.88 3.55; H37 1.25 -1.67 3.94; C38 1.51 0.53 3.40; H39 0.82 1.01 4.10; C40 2.71 1.21 2.98; H41 2.81 2.28 2.84; C42 3.73 0.27 2.84; H43 4.78 0.49 2.64; Al(s) -1.00 2.12 0.21; Al(s) 1.42 -1.34 -0.04; Ni(s) 1.29 1.17 -0.14; Ni(s) -0.91 -0.42 -0.19"}}, "notes": ["Whatever has over nine atoms other than H is in a wider cell than the rest. Each energy is taken against its own cell's clean slab.", "In RPBE the reactant lies above the free molecule at this structure, so that method's rates here mean little.", "No barrier was sought between the gas and its adsorbed state."], "run_times": ["a search for a fragment's poses with the learned potential PET-MAD (155 atoms): 1,819 s on 16 vCPUs (Intel Xeon).", "a search for a step's saddles with the learned potential PET-MAD, 2 runs (155 atoms): 1,611 to 2,759 s each on 16 vCPUs (AMD EPYC, Intel Xeon).", "rev-vdW-DF2 search for a saddle and its ends in our DFT code, with the learned potential PET-MAD choosing the steps, 3 runs (155 atoms): 432 to 3,825 s each on 16 vCPUs (Intel Xeon).", "rev-vdW-DF2 relaxation of a slab in our DFT code (112 atoms): 39 s on 16 vCPUs (AMD EPYC).", "rev-vdW-DF2 single point on a slab in our DFT code, with a search for lower electronic states, 3 runs (112 to 155 atoms): 33 to 816 s each on 16 vCPUs (AMD EPYC, Intel Xeon).", "r²SCAN+rVV10 single point on a slab in our DFT code, with a search for lower electronic states, 2 runs (112 to 155 atoms): 213 to 456 s each on 16 vCPUs (AMD EPYC, Intel Xeon).", "optB88-vdW single point on a slab in our DFT code, with a search for lower electronic states, 2 runs (112 to 155 atoms): 73 to 182 s each on 16 vCPUs (AMD EPYC, Intel Xeon).", "RPBE single point on a slab in our DFT code, with a search for lower electronic states, 2 runs (112 to 155 atoms): 48 to 96 s each on 16 vCPUs (AMD EPYC).", "searches for saddles and their ends with a learned potential, and not DFT (155 atoms): 16 s on one shared H100.", "rev-vdW-DF2 force constants of an adsorbate by finite differences in our DFT code, 8 runs (155 atoms): 957 to 2,784 s each on 16 vCPUs (AMD EPYC, Intel Xeon)."]}